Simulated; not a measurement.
{"formula": "Ba3CrO6", "space_group": "Cmc2_1", "property": "electronic permittivity and Born charges", "method": {"name": "HSE06 perturbation theory, with the ions held, on the structure from r²SCAN", "program": "dft", "known_error": "In our tests of HSE06 on 19 crystals without moments, the electronic permittivity was typically 2% from the measured one, and at worst 35% too low."}, "notes": ["The indices and the reflectance, at normal incidence, hold well below the gap and above the vibrations, and the polarisability is by Clausius and Mossotti's relation. A single permittivity is a mean over directions, and the single index and the reflectance follow from the mean electronic permittivity. The principal indices are listed lowest first, and the birefringence is their spread.", "Tensors have x along a and y in the plane of a and b, and a Born tensor is that of the atom at its site's listed position, with a row for each direction of the field. An element's sites are numbered in the structure's order.", "The structure's stability wasn't tested in HSE06."], "caution": "Some of these results are doubtful; see the notes after them.", "values": {"electronic_permittivity": 3.35, "refractive_index": 1.83, "principal_refractive_indices": [1.771, 1.815, 1.903], "birefringence": 0.133, "reflectance_below_the_gap": 0.086, "electronic_polarisability_Å3_per_formula_unit": 21.2, "electronic_permittivity_tensor": [[3.3, 0, 0], [0, 3.13, 0], [0, 0, 3.62]], "born_charges_e": [{"site": "Ba1", "mean": 2.53, "tensor": [[2.68, 0, 0], [0, 2.0, -0.16], [0, 0, 2.91]]}, {"site": "Ba2", "mean": 2.68, "tensor": [[2.57, 0.45, 0.27], [0.32, 2.43, 0.04], [0, 0.01, 3.04]]}, {"site": "Cr", "mean": 3.12, "tensor": [[3.0, 0, 0], [0, 3.12, -0.19], [0, -0.08, 3.24]]}, {"site": "O1", "mean": -1.58, "tensor": [[-0.75, 0, 0], [0, -0.76, 0.03], [0, -0.11, -3.22]]}, {"site": "O2", "mean": -1.48, "tensor": [[-0.88, 0, 0], [0, -2.68, -0.56], [0, -0.56, -0.87]]}, {"site": "O3", "mean": -1.49, "tensor": [[-2.08, 0.83, -0.69], [0.95, -1.35, 0.28], [-0.71, 0.34, -1.04]]}, {"site": "O4", "mean": -2.49, "tensor": [[-2.52, -0.11, 0], [-0.08, -1.92, -0.33], [-0.02, -0.47, -3.03]]}]}, "structure": {"cell": {"a": 10.083, "b": 12.743, "c": 6.285}, "sites": [["Ba", "4a", 0, 0.0964, 0], ["Ba", "8b", 0.206, 0.4017, 0.0157], ["Cr", "4a", 0, 0.3142, 0.5646], ["O", "4a", 0, 0.3038, 0.3037], ["O", "4a", 0, 0.4385, 0.6426], ["O", "8b", 0.1315, 0.2579, 0.6694], ["O", "8b", 0.1624, 0.0046, 0.2599]], "relaxed_in": "r²SCAN", "starting_structure": "a calculated one from the Alexandria database"}, "ground_state": {"method": "r²SCAN", "program": "dft", "energy_above_hull_meV_per_atom": 18, "magnetic_order": "none"}, "notes_on_the_results": {"notes": ["Where the gap without exact exchange is narrow or closed, as it is here, HSE06's electronic permittivity can be far off.", "The remaining notes are on the crystal's structure and ground state.", "At its size, the gap in r²SCAN is typically 20 to 40% too narrow, by our tests, and can be under half the real one."]}, "run_times": {"this_property": ["HSE06 single point (20 atoms, 24 k-points): 31 s on 16 vCPUs (AMD EPYC).", "HSE06 DFPT permittivity and Born charges with their ground state (20 atoms, 24 k-points, further k-points of its own for the field's response): 76 s on 32 vCPUs (AMD EPYC).", "Together these used 49 vCPU-minutes."]}}